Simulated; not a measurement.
{"formula": "Sr4Fe3O10", "space_group": "P-1", "property": "refractive index and optical absorption", "method": {"name": "r²SCAN+U by independent particles, moved to HSE06's gap, without excitons, local fields, phonons or spin–orbit coupling", "program": "dft", "known_error": "We have no test on magnets, and in our tests on 54 other crystals with direct gaps over 1.2 eV, it missed the refractive index measured below the gap by 3% on average."}, "notes": ["HSE06 can hold up moments and open a false gap in a compound that is really a metal, as many with one d electron or a mixed valence are.", "The onsets share the error of HSE06's gap. In our tests on 44 magnetic insulators of 3d metals, HSE06 missed the measured gap, mostly an edge of absorption, by 0.7 eV on average, and was usually too wide.", "Coordinates of k are in the reciprocal axes of the conventional cell.", "The remaining notes are on the crystal's structure and ground state.", "In our tests on oxides, the gap in r²SCAN with a U missed measured ones by 0.5 eV on average, and was about as often too wide as too narrow.", "r²SCAN+U can choose the wrong magnetic order, or give one to a crystal that really has none."], "caution": "Some of these results are doubtful; see the notes after them.", "values": {"refractive_index_at_long_wavelengths": 3.07, "electronic_permittivity": 9.44, "refractive_index_at_589_nm": 1.88, "refractive_index_at_589_nm_by_polarisation": {"at 29° from b": 1.39, "at 30° from a": 1.61, "nearly perpendicular to the ab plane": 2.56}, "birefringence_at_long_wavelengths": 0.745, "birefringence_at_589_nm": 1.175, "abbe_number": null, "onset_of_direct_absorption_at_1_per_μm_eV": 0.9, "onset_above_band_gap_eV": 0.04, "onset_of_direct_absorption_at_10_per_μm_eV": 1.02, "direct_absorption_at_589_nm_per_μm": 19, "efficiency_of_an_ideal_solar_cell_0.5_μm_thick_by_direct_absorption_percent": 27.3}, "structure": {"cell": {"a": 7.547, "b": 7.79, "c": 8.959, "alpha": 64.08, "beta": 89.27, "gamma": 89.2}, "sites": [["Sr", "2i", -0.0003, 0.401, 0.2221], ["Sr", "2i", 0.0093, 0.1242, 0.7761], ["Sr", "2i", 0.4921, 0.6184, 0.7646], ["Sr", "2i", 0.4944, 0.8783, 0.2348], ["Fe", "2i", 0.1987, 0.9769, 0.4986], ["Fe", "2i", 0.2512, 0.2453, 0.0095], ["Fe", "2i", 0.252, 0.746, 0.0086], ["O", "2i", 0.005, 0.2412, 0.0179], ["O", "2i", 0.0273, 0.1568, 0.4979], ["O", "2i", 0.2495, 0.6216, 0.2352], ["O", "2i", 0.253, 0.3532, 0.7811], ["O", "2i", 0.2499, 0.9836, 0.0122], ["O", "2i", 0.252, 0.5176, 0.9909], ["O", "2i", 0.2564, 0.9194, 0.7179], ["O", "2i", 0.2503, 0.1383, 0.2643], ["O", "2i", 0.34, 0.7953, 0.4989], ["O", "2i", 0.4949, 0.2399, 0.0179]], "relaxed_in": "r²SCAN+U (U = 2.5 eV on Fe)", "starting_structure": "a calculated one from the Materials Project"}, "ground_state": {"method": "r²SCAN+U", "program": "dft", "energy_above_hull_meV_per_atom": 92, "magnetic_order": "ferrimagnetic", "kind_of_order_is_decided_in_this_method": false}, "notes_on_the_results": {"notes": ["Every transition is moved up by 0.63 eV, which makes the least direct gap 0.90 eV, as in HSE06. The band gap in HSE06 is 0.86 eV, and without phonons nothing is absorbed between the two.", "The transition across r²SCAN+U's least direct gap, at a point near k = (0.3, 0.55, 0.26), is weak: its Kane energy 2|p|²/m is 0.29 eV, as a mean over polarisations. The first transition at that point whose mean Kane energy is 1 eV or more lies 2.91 eV higher.", "The polarisations' onsets lie close together: their spread, from where one reaches 1 per μm to where all do, is 0.06 eV.", "Up to 8 eV, the mean ε₂, smoothed by 0.1 eV, has peaks of 14 at 1.2 eV, 5.5 at 3.9 eV and 2.3 at 6.9 eV.", "Light of 589 nm lies above the direct gap, so the index there is the real part of a complex one, which we haven't tested and which can change fast with the wavelength. The mean index rises by 0.1138 from 656 to 486 nm, for an Abbe number of 7.8, which doesn't count, since the crystal absorbs at or near those wavelengths.", "Sunlight (AM1.5G) offers 52.2 mA/cm² above the band gap of 0.86 eV, of which a film 500 nm thick on a mirror, with no reflection at its front, absorbs 52.0. With only the radiative loss of a perfect absorber with that gap, a film's efficiency would be 27.3%. That is as uncertain as the absorption near the edge.", "The shift exceeds the gap that it corrects, so the strength of the absorption near the edge is uncertain. Where that absorption is strong, the index is uncertain too, even at long wavelengths. In a magnet one shift for all transitions is crude, and those within an ion's own shell, which colour many such crystals, are missing. Its magnetic order, with its orbitals, has less symmetry than the given structure, and so adds to any difference between polarisations. Domains, or warmth, would average that part out.", "The remaining notes are on the crystal's structure and ground state.", "The crystal lies 92 meV per atom above another structure of this formula, one from Alexandria in space group I4/mmm.", "The magnetic order is undecided, since the lowest states are too close to rank with confidence.", "The gap depends on the order: in r²SCAN+U and on the same k-points, another state, with opposed spins and no net moment, has a gap that is 0.10 eV wider.", "In its magnetic order, a distortion shifts atoms by up to 0.02 Å, which is averaged out in the structure that is given."]}, "run_times": {"this_property": ["HSE06 single point with band energies, 5 runs (34 atoms, 3×3×3 k-mesh, spin-polarised): from 2.2 min (bands at 15 k-points) to 6.1 min (bands at 13 k-points) on 32 vCPUs, summing to 17 min.", "PBEsol+U single point, 2 runs (34 atoms, 8 k-points, spin-polarised): 22 to 24 s each on 4 vCPUs (AMD EPYC).", "PBEsol+U search for the lowest filling of the orbitals (34 atoms, 8 k-points, spin-polarised, light settings): 28 s on 4 vCPUs (AMD EPYC).", "r²SCAN+U single point with independent-particle optics (34 atoms, 96 k-points, 48-point k-mesh for the optics, 328 bands, k·p interpolation between the k-points, spin-polarised): 5.5 min on 16 vCPUs (AMD EPYC).", "r²SCAN+U single point with independent-particle optics (34 atoms, 96 k-points, 1 k-point for the optics, 109 empty bands, spin-polarised): 5.3 min on 16 vCPUs (AMD EPYC).", "Together these used 12 vCPU-hours."]}}